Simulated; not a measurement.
{"formula": "Ba2Pd", "space_group": "Pnnm", "property": "orbital make-up of the electronic states", "method": {"name": "r²SCAN, with Löwdin's projections of the states", "program": "our DFT code", "known_error": "In our tests on 61 crystals, our DFT code and VASP agreed within 0.05 eV on a centre and 1 point on a share nine times in ten, but another choice of orbitals often changes a share by 10 to 60% of itself, and typically moves a centre by 0.1 eV, or by 0.3 for an early metal's d and 0.7 for a metal's p."}, "notes": ["Our DFT code projects the states on free atoms' orbitals, made orthogonal by Löwdin's method, and our own script averages over energy, so counts and shares are approximate.", "A shell's centre is the mean energy of the middle 80% of its filled states, over all its element's atoms, and its marks are the means around their 10% and 90% points. Its count includes its share of the bonds, so a formally empty shell has one too.", "Energies are from the Fermi level, and states are counted down to −12 eV, or −17 for Ba 5p. A shell may have gaps between its marks, so its centre is a mean and needn't be a level. Weight in a distant band can pull a mark far out, and the centre too.", "Densities of states are of both spins, and are converged to about 5%, except beside narrow peaks and in dips. Those at the Fermi level are averaged over about 0.1 eV, so beside a steep edge they take in its tail.", "The rest of the states lies in shells that aren't named, such as most elements' outer s, or in no orbital, as between the atoms. Most metals' empty p shells aren't projected on, so their neighbours' counts and shares take in part of that weight.", "The empty d shell of Ba is projected on for the shares, and not for the counts.", "The d shell of Ba is wide enough to take in part of the neighbours' states, so its weight at the Fermi level can be too high.", "These states are calculated without spin–orbit coupling, which would split Ba 5p."], "structure": {"cell": {"a": 7.565, "b": 7.617, "c": 4.681}, "sites": [["Ba", "4g", 0.2895, 0.3081, 0], ["Pd", "2a", 0, 0, 0]], "relaxed_in": "r²SCAN", "starting_structure": "a calculated one from the Open Quantum Materials Database"}, "values": {"filled_shells": {"Ba 5p": {"electrons_per_atom": 6.0, "centre_eV": -14.25, "lower_mark_eV": -14.4, "upper_mark_eV": -14.1}, "Pd 4d": {"electrons_per_atom": 9.7, "centre_eV": -2.84, "lower_mark_eV": -3.0, "upper_mark_eV": -2.7}}, "states_at_the_fermi_level_per_eV_per_atom": 0.33, "mean_states_per_eV_per_atom_in_ranges_from_the_fermi_level": {"−1.5 to 0 eV": 0.49, "−0.3 to 0 eV": 0.39, "0 to 0.3 eV": 0.37, "0 to 1.5 eV": 1.28}, "shares_at_the_fermi_level_percent": {"Ba 5d": 66, "Pd 4d": 3, "the rest": 31}, "states_at_the_fermi_level_per_eV_per_atom_of_its_element": {"Ba 5d": 0.33, "Pd 4d": 0.027}}, "ground_state": {"method": "r²SCAN", "program": "our DFT code", "energy_above_hull_meV_per_atom": 0, "magnetic_order": "none"}, "notes_on_the_results": {"notes": ["Within 1.5 eV of the Fermi level the density of states, per eV and atom and averaged over about 0.1 eV, is highest (2.50) at +1.10 eV. Within 1.5 eV of the Fermi level it is lowest (0.019) at −1.05 eV."]}, "run_times": {"this_property": ["Our DFT code, r²SCAN single point with density of states, 2 runs (6 atoms, 200 k-points, 1,134-point k-mesh for the density of states): 19 to 23 s each on 16 vCPUs (AMD EPYC).", "Of these, the runs added for the analysis of the shells (methods run: r²SCAN) used 6.1 vCPU-minutes.", "Of these, the runs added for the analysis of the Fermi level (methods run: r²SCAN) used 5.1 vCPU-minutes.", "A calculation may also rest on runs that weren't added for it."]}}